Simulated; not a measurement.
{"material": "In(101) on Ca-ended CaZrO₃(010) (orthorhombic perovskite structure)", "family": "metal films on oxides and halides", "design": {"metal": "In(101)", "substrate": "CaZrO3(010):Ca"}, "interface": "In(101) on Ca-ended CaZrO₃(010) (orthorhombic perovskite structure)", "metal_structure": "body-centred tetragonal", "model": "A clean film on a clean face, at 0 K. It is strained to a common cell with at least six of its atoms to a layer, and never to a smaller one or a multiple of that, even where the two lattices match, so it usually meets the face at many different sites. The work of adhesion is the work to part them, or twice the metal's surface energy if that is less. The contact angle follows from it by the Young–Dupré equation.", "method": "r²SCAN+rVV10 with PAW at 450 eV, in the DFT code. The learned potential PET-MAD searched for the face's reconstruction and the film's placing, and DFT relaxed the lowest that it found, with the ceramic's lower half held and the film's outer layers rigid. There is no dipole correction. Each material's crystal and surface energy, and an insulator's band edges, were calculated once beforehand, and aren't among this design's timed runs.", "check_against_measurements": {"summary": "The work of adhesion was compared with published wetting, mostly read at second hand (Harding 1970, Ogino 1973, Li 1992, Gladkikh 2015, and others). Nearly all is of liquid drops, whose works were divided by 0.78, the median ratio of the liquids' measured tensions to the calculated surface energies. On 46 pairs, changes were 0.73 J/m² off, against 0.84 for predicting none, but changes of substrate alone were no better than predicting none, and Fe, Co and Ni on silica came out about 1 J/m² too low. So the least change is supported only for a change of metal. A single contact angle, fitted to all pairs, does better, at 0.60. Pairs that reacted in the laboratory were left out, though some are allowed here, such as Ti on MgO. The angle was not scored, and the height and the barrier are unchecked. Three pairs that were found later, on Y₂O₃ and BaTiO₃, were missed by 0.4 to 0.6 J/m², and leave those figures nearly as they are. Only 16 of the listed crystals were compared, so the rest are unchecked, as are films of Sb, Bi and compounds.", "properties": {"work of adhesion": {"bar": "missed, with an error in a change of 0.73 J/m² where at most 0.45 was allowed, and 73% of signs right where 80% were needed", "least_change_taken_as_resolved": "0.8 J/m²"}}, "failed": {"a work of adhesion's change between two substrates": "an error in a change of 0.68 J/m², against a bar of 0.45 and 0.60 for predicting no change"}}, "warnings": ["This face's ending names its highest atoms, or an ionic crystal's highest cation, which needn't make up its whole outer plane."], "caution": "Some of these results are doubtful; see the notes after them.", "work_of_adhesion_J_per_m2": 0.74, "work_to_part_J_per_m2": 0.74, "work_to_part_before_sides_relax_J_per_m2": 1.0, "work_to_part_by_PET_MAD_J_per_m2": 0.48, "given_back_as_sides_relax_J_per_m2": {"film": 0.19, "ceramic": 0.07}, "contact_angle_degrees": 65, "metal_surface_energy_J_per_m2": 0.52, "ceramic_surface_energy_mean_of_both_faces_J_per_m2": 1.48, "first_layer_above_highest_ceramic_atom_angstrom": 2.64, "first_layer_to_nearest_ceramic_atom": {"In–Ca": {"least_angstrom": 3.23, "mean_angstrom": 3.34, "film_atoms": 10, "film_atoms_near_the_least": 10, "near_means_within_angstrom": 0.35}, "In–O": {"least_angstrom": 2.29, "mean_angstrom": 3.06, "film_atoms": 10, "film_atoms_near_the_least": 5, "near_means_within_angstrom": 0.35}, "In–Zr": {"least_angstrom": 4.23, "mean_angstrom": 4.81, "film_atoms": 10, "film_atoms_near_the_least": 5, "near_means_within_angstrom": 0.35}}, "in_the_top_angstrom_of_a_cell_of_the_bare_face": "2 O and 2 Ca", "area_angstrom2": 96.1, "film_principal_strains": [0.0306, -0.0186], "angle_as_laid_between_film_shortest_in_plane_bond_and_face_shortest_repeat_degrees": 59.9, "k_mesh": [5, 2, 1], "electron_barrier_with_HSE06_edges_eV": 1.63, "ceramic_HSE06_gap_on_its_mesh_eV": 5.66, "barrier_range_over_the_middle_atoms_eV": 0.21, "barrier_definition": "The bulk's HSE06 conduction edge, lined up on the electrostatic potential at the slab's middle atoms, less the slab's r²SCAN+rVV10 Fermi level. The range is the span of those atoms' line-ups. That span is between single sites of a thin, relaxed slab, and isn't the mean's error. In 173 test designs the innermost atoms alone moved the mean by at most about 0.25 eV.", "bulk_HSE06_and_r2SCAN_edges_seconds_on_16_CPUs": 69, "crystals": ["CaZrO₃ is indexed in Pnma, with a = 5.755 Å, b = 7.991 Å, c = 5.565 Å, as DFT relaxed it. It started from the Crystallography Open Database's entry 1532747, which PET-MAD relaxed first."], "structure_relaxed_by_PET_MAD": {"cell_angstrom": [[0.0, 5.755, 0.0], [-16.694, 0.0, 0.0], [0.0, 0.0, 36.369]], "elements": ["Ca", "Ca", "Ca", "Ca", "Ca", "Ca", "O", "O", "O", "O", "O", "O", "O", "O", "O", "O", "O", "O", "Zr", "Zr", "Zr", "Zr", "Zr", "Zr", "O", "O", "O", "O", "O", "O", "Ca", "Ca", "Ca", "Ca", "Ca", "Ca", "O", "O", "O", "O", "O", "O", "O", "O", "O", "O", "O", "O", "Zr", "Zr", "Zr", "Zr", "Zr", "Zr", "O", "O", "O", "O", "O", "O", "Ca", "Ca", "Ca", "Ca", "Ca", "Ca", "O", "O", "O", "O", "O", "O", "O", "O", "O", "O", "O", "O", "Zr", "Zr", "Zr", "Zr", "Zr", "Zr", "O", "O", "O", "O", "O", "O", "Ca", "Ca", "Ca", "Ca", "Ca", "Ca", "O", "O", "O", "O", "O", "O", "O", "O", "O", "O", "O", "O", "Zr", "Zr", "Zr", "Zr", "Zr", "Zr", "O", "O", "O", "O", "O", "O", "In", "In", "In", "In", "In", "In", "In", "In", "In", "In", "In", "In", "In", "In", "In", "In", "In", "In", "In", "In", "In", "In", "In", "In", "In", "In", "In", "In", "In", "In", "In", "In", "In", "In", "In", "In", "In", "In", "In", "In"], "positions_angstrom": [[-8.327, 5.434, 19.733], [-2.724, 5.451, 19.748], [-13.941, 5.372, 19.766], [-11.153, 2.549, 19.735], [-5.582, 2.559, 19.741], [0.012, 2.482, 19.784], [-7.784, 3.137, 19.9], [-2.182, 3.162, 19.884], [-13.319, 3.15, 19.856], [-6.128, 0.258, 19.902], [-0.588, 0.29, 19.802], [-11.744, 0.276, 19.879], [-9.453, 1.176, 18.391], [-3.88, 1.176, 18.397], [-14.982, 1.128, 18.342], [-10.025, 4.056, 18.399], [-4.467, 4.045, 18.38], [-15.61, 4.004, 18.362], [-8.352, 2.871, 17.904], [-2.757, 2.874, 17.9], [-13.905, 2.853, 17.915], [-11.153, 5.746, 17.906], [-5.549, 5.748, 17.91], [-16.7, 5.73, 17.91], [-7.302, 4.677, 17.5], [-1.747, 4.659, 17.451], [-12.852, 4.653, 17.451], [-6.611, 1.796, 17.5], [-1.066, 1.775, 17.431], [-12.16, 1.788, 17.464], [-8.292, 0.284, 15.848], [-2.711, 0.297, 15.848], [-13.873, 0.282, 15.855], [-5.616, 3.163, 15.853], [-0.038, 3.158, 15.849], [-11.194, 3.171, 15.844], [-8.932, 2.632, 15.898], [-3.378, 2.628, 15.89], [-14.489, 2.62, 15.878], [-10.536, 5.505, 15.893], [-4.978, 5.512, 15.897], [-16.107, 5.492, 15.863], [-6.669, 1.703, 14.355], [-1.101, 1.712, 14.336], [-12.22, 1.713, 14.334], [-7.243, 4.581, 14.353], [-1.692, 4.592, 14.331], [-12.808, 4.587, 14.342], [-11.137, -0.007, 13.874], [-5.565, -0.01, 13.872], [-16.695, -0.012, 13.871], [-8.342, 2.868, 13.87], [-2.775, 2.872, 13.872], [-13.909, 2.866, 13.87], [-10.037, 4.005, 13.446], [-4.484, 4.005, 13.448], [-15.603, 4.004, 13.434], [-9.426, 1.124, 13.452], [-3.876, 1.13, 13.443], [-14.997, 1.128, 13.44], [-8.423, 5.455, 11.866], [-2.859, 5.455, 11.866], [-13.988, 5.455, 11.866], [-11.053, 2.578, 11.866], [-5.488, 2.578, 11.866], [-16.618, 2.578, 11.866], [-7.742, 3.12, 11.866], [-2.177, 3.12, 11.866], [-13.307, 3.12, 11.866], [-6.17, 0.242, 11.866], [-0.605, 0.242, 11.866], [-11.734, 0.242, 11.866], [-9.476, 1.182, 10.366], [-3.911, 1.182, 10.366], [-15.04, 1.182, 10.366], [-10.001, 4.059, 10.365], [-4.437, 4.059, 10.365], [-15.566, 4.059, 10.365], [-8.345, 2.863, 9.888], [-2.78, 2.863, 9.888], [-13.91, 2.863, 9.888], [-11.132, 5.741, 9.888], [-5.567, 5.741, 9.888], [-0.002, 5.741, 9.888], [-7.23, 4.584, 9.385], [-1.665, 4.584, 9.385], [-12.795, 4.584, 9.385], [-6.682, 1.706, 9.384], [-1.117, 1.706, 9.384], [-12.247, 1.706, 9.384], [-8.19, 0.254, 7.749], [-2.625, 0.254, 7.749], [-13.755, 0.254, 7.749], [-5.721, 3.131, 7.749], [-0.157, 3.131, 7.749], [-11.286, 3.131, 7.749], [-8.982, 2.656, 7.872], [-3.417, 2.656, 7.872], [-14.546, 2.656, 7.872], [-10.495, 5.534, 7.872], [-4.93, 5.534, 7.872], [-16.06, 5.534, 7.872], [-6.766, 1.574, 6.319], [-1.201, 1.574, 6.319], [-12.33, 1.574, 6.319], [-7.146, 4.452, 6.319], [-1.581, 4.452, 6.319], [-12.711, 4.452, 6.319], [-11.0, 0.012, 5.963], [-5.436, 0.012, 5.963], [-16.565, 0.012, 5.963], [-8.476, 2.89, 5.963], [-2.911, 2.89, 5.963], [-14.04, 2.89, 5.963], [-10.056, 3.999, 5.5], [-4.492, 3.999, 5.5], [-15.621, 3.999, 5.5], [-9.42, 1.121, 5.5], [-3.855, 1.121, 5.5], [-14.985, 1.121, 5.5], [-5.853, 5.766, 22.167], [-8.092, 8.639, 22.152], [-8.913, 5.765, 22.99], [-11.74, 5.944, 22.182], [-12.992, 3.138, 22.393], [-14.808, 6.419, 22.891], [-15.997, 3.582, 22.878], [-17.946, 6.072, 22.696], [-18.969, 3.126, 22.166], [-5.071, 8.64, 23.003], [-6.229, 8.783, 25.663], [-7.622, 5.896, 25.62], [-9.414, 8.726, 25.226], [-10.984, 5.873, 25.485], [-12.605, 8.734, 25.492], [-14.248, 5.765, 25.658], [-16.16, 8.606, 25.667], [-17.905, 5.808, 25.649], [-19.542, 8.714, 25.474], [-4.433, 5.834, 25.218], [-4.464, 9.746, 28.17], [-6.133, 6.868, 28.17], [-7.803, 9.746, 28.17], [-9.472, 6.868, 28.17], [-11.142, 9.746, 28.17], [-12.811, 6.868, 28.17], [-14.48, 9.746, 28.17], [-16.15, 6.868, 28.17], [-17.819, 9.746, 28.17], [-19.489, 6.868, 28.17], [-6.296, 4.857, 30.87], [-7.965, 7.734, 30.87], [-9.634, 4.857, 30.87], [-11.304, 7.734, 30.87], [-12.973, 4.857, 30.87], [-14.643, 7.734, 30.87], [-16.312, 4.857, 30.87], [-17.982, 7.734, 30.87], [-19.651, 4.857, 30.87], [-4.626, 7.734, 30.87]]}, "structure_relaxed_by_DFT": {"cell_angstrom": [[0.0, 5.755, 0.0], [-16.694, 0.0, 0.0], [0.0, 0.0, 36.369]], "elements": ["Ca", "Ca", "Ca", "Ca", "Ca", "Ca", "O", "O", "O", "O", "O", "O", "O", "O", "O", "O", "O", "O", "Zr", "Zr", "Zr", "Zr", "Zr", "Zr", "O", "O", "O", "O", "O", "O", "Ca", "Ca", "Ca", "Ca", "Ca", "Ca", "O", "O", "O", "O", "O", "O", "O", "O", "O", "O", "O", "O", "Zr", "Zr", "Zr", "Zr", "Zr", "Zr", "O", "O", "O", "O", "O", "O", "Ca", "Ca", "Ca", "Ca", "Ca", "Ca", "O", "O", "O", "O", "O", "O", "O", "O", "O", "O", "O", "O", "Zr", "Zr", "Zr", "Zr", "Zr", "Zr", "O", "O", "O", "O", "O", "O", "Ca", "Ca", "Ca", "Ca", "Ca", "Ca", "O", "O", "O", "O", "O", "O", "O", "O", "O", "O", "O", "O", "Zr", "Zr", "Zr", "Zr", "Zr", "Zr", "O", "O", "O", "O", "O", "O", "In", "In", "In", "In", "In", "In", "In", "In", "In", "In", "In", "In", "In", "In", "In", "In", "In", "In", "In", "In", "In", "In", "In", "In", "In", "In", "In", "In", "In", "In", "In", "In", "In", "In", "In", "In", "In", "In", "In", "In"], "positions_angstrom": [[-8.314, 5.416, 19.709], [-2.751, 5.434, 19.714], [-13.934, 5.395, 19.748], [-11.132, 2.543, 19.721], [-5.59, 2.534, 19.714], [0.014, 2.494, 19.774], [-7.77, 3.142, 19.848], [-2.162, 3.175, 19.832], [-13.299, 3.17, 19.842], [-6.138, 0.263, 19.85], [-0.616, 0.304, 19.793], [-11.755, 0.301, 19.835], [-9.449, 1.171, 18.374], [-3.879, 1.177, 18.367], [-14.994, 1.152, 18.355], [-10.032, 4.056, 18.371], [-4.465, 4.042, 18.365], [-15.605, 4.025, 18.369], [-8.353, 2.87, 17.885], [-2.758, 2.874, 17.884], [-13.902, 2.866, 17.911], [-11.15, 5.753, 17.895], [-5.552, 5.744, 17.888], [-16.708, 5.741, 17.907], [-7.292, 4.667, 17.458], [-1.735, 4.663, 17.42], [-12.858, 4.666, 17.434], [-6.622, 1.787, 17.458], [-1.064, 1.781, 17.403], [-12.169, 1.799, 17.44], [-8.28, 0.299, 15.847], [-2.703, 0.314, 15.837], [-13.856, 0.303, 15.849], [-5.631, 3.177, 15.848], [-0.054, 3.18, 15.845], [-11.208, 3.19, 15.84], [-8.948, 2.638, 15.874], [-3.386, 2.64, 15.869], [-14.496, 2.64, 15.873], [-10.532, 5.52, 15.875], [-4.965, 5.516, 15.873], [-16.096, 5.51, 15.859], [-6.664, 1.723, 14.339], [-1.095, 1.731, 14.324], [-12.218, 1.733, 14.323], [-7.249, 4.6, 14.339], [-1.693, 4.611, 14.32], [-12.815, 4.608, 14.33], [-11.13, 0.004, 13.875], [-5.562, -0.0, 13.872], [-16.69, 0.001, 13.875], [-8.349, 2.877, 13.872], [-2.782, 2.882, 13.874], [-13.914, 2.879, 13.874], [-10.04, 4.016, 13.426], [-4.482, 4.014, 13.423], [-15.606, 4.013, 13.421], [-9.431, 1.136, 13.424], [-3.872, 1.138, 13.425], [-14.996, 1.138, 13.424], [-8.423, 5.455, 11.866], [-2.859, 5.455, 11.866], [-13.988, 5.455, 11.866], [-11.053, 2.578, 11.866], [-5.488, 2.578, 11.866], [-16.618, 2.578, 11.866], [-7.742, 3.12, 11.866], [-2.177, 3.12, 11.866], [-13.307, 3.12, 11.866], [-6.17, 0.242, 11.866], [-0.605, 0.242, 11.866], [-11.734, 0.242, 11.866], [-9.476, 1.182, 10.366], [-3.911, 1.182, 10.366], [-15.04, 1.182, 10.366], [-10.001, 4.059, 10.365], [-4.437, 4.059, 10.365], [-15.566, 4.059, 10.365], [-8.345, 2.863, 9.888], [-2.78, 2.863, 9.888], [-13.91, 2.863, 9.888], [-11.132, 5.741, 9.888], [-5.567, 5.741, 9.888], [-0.002, 5.741, 9.888], [-7.23, 4.584, 9.385], [-1.665, 4.584, 9.385], [-12.795, 4.584, 9.385], [-6.682, 1.706, 9.384], [-1.117, 1.706, 9.384], [-12.247, 1.706, 9.384], [-8.19, 0.254, 7.749], [-2.625, 0.254, 7.749], [-13.755, 0.254, 7.749], [-5.721, 3.131, 7.749], [-0.157, 3.131, 7.749], [-11.286, 3.131, 7.749], [-8.982, 2.656, 7.872], [-3.417, 2.656, 7.872], [-14.546, 2.656, 7.872], [-10.495, 5.534, 7.872], [-4.93, 5.534, 7.872], [-16.06, 5.534, 7.872], [-6.766, 1.574, 6.319], [-1.201, 1.574, 6.319], [-12.33, 1.574, 6.319], [-7.146, 4.452, 6.319], [-1.581, 4.452, 6.319], [-12.711, 4.452, 6.319], [-11.0, 0.012, 5.963], [-5.436, 0.012, 5.963], [-16.565, 0.012, 5.963], [-8.476, 2.89, 5.963], [-2.911, 2.89, 5.963], [-14.04, 2.89, 5.963], [-10.056, 3.999, 5.5], [-4.492, 3.999, 5.5], [-15.621, 3.999, 5.5], [-9.42, 1.121, 5.5], [-3.855, 1.121, 5.5], [-14.985, 1.121, 5.5], [-5.782, 5.594, 22.119], [-8.151, 8.522, 22.111], [-8.904, 5.593, 22.922], [-11.739, 5.953, 22.149], [-13.014, 3.15, 22.274], [-14.833, 6.445, 22.862], [-15.989, 3.593, 22.864], [-17.873, 6.062, 22.492], [-18.972, 3.114, 22.116], [-5.067, 8.407, 22.943], [-6.291, 9.002, 25.518], [-7.602, 6.122, 25.49], [-9.473, 8.832, 25.25], [-11.008, 5.974, 25.4], [-12.624, 8.778, 25.391], [-14.177, 5.756, 25.552], [-16.273, 8.633, 25.598], [-17.912, 5.898, 25.494], [-19.539, 8.846, 25.402], [-4.4, 5.944, 25.266], [-4.458, 9.722, 28.082], [-6.127, 6.844, 28.082], [-7.796, 9.722, 28.082], [-9.466, 6.844, 28.082], [-11.135, 9.722, 28.082], [-12.805, 6.844, 28.082], [-14.474, 9.722, 28.082], [-16.144, 6.844, 28.082], [-17.813, 9.722, 28.082], [-19.482, 6.844, 28.082], [-6.289, 4.832, 30.782], [-7.958, 7.71, 30.782], [-9.628, 4.832, 30.782], [-11.297, 7.71, 30.782], [-12.967, 4.832, 30.782], [-14.636, 7.71, 30.782], [-16.306, 4.832, 30.782], [-17.975, 7.71, 30.782], [-19.644, 4.832, 30.782], [-4.62, 7.71, 30.782]]}, "notes_on_the_results": {"warnings": ["The first layer's atoms have moved sideways against one another by 1.2 Å in rms, so that layer has turned or rearranged under the rest of the film, and the results are for that structure. In PET-MAD this placing takes 0.48 J/m² to part, against a median of 0.47 for all 16."]}, "run_times": ["search of a film's placings with PET-MAD (160 atoms): 143 s on 16 vCPUs (Intel Xeon).", "r²SCAN+rVV10 relaxation of a slab, 5 runs (40 to 160 atoms): 69 to 1,441 s each on 16 vCPUs (AMD EPYC, Intel Xeon).", "r²SCAN+rVV10 levels of a slab (160 atoms): 150 s on 16 vCPUs (AMD EPYC)."]}